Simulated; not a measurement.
{"formula": "Rb2KIrCl6", "space_group": "P-3m1", "property": "refractive index and optical absorption", "method": {"name": "r²SCAN+rVV10 by independent particles, moved to HSE06's gap, without excitons, local fields, phonons or spin–orbit coupling", "program": "dft", "known_error": "In our tests on 54 crystals with direct gaps over 1.2 eV, it missed the refractive index measured below the gap by 3% on average, while Abbe numbers were about a quarter too high, and absorption near the edge was often only half the measured."}, "notes": ["If p, d or f levels of Ir form a band edge, spin–orbit coupling mixes them, which can brighten a weak or forbidden transition, though not one that parity forbids.", "If this gap lies between the filled and the empty d levels of Ir, excitations within that shell can absorb light far below it.", "The onsets share the error of HSE06's gap. We have no test on such crystals, and in our tests on nine compounds of Pd, Pt or Ir without moments, none an oxide, fluoride or chloride, HSE06 missed the measured gap by 0.3 eV on average, either way.", "The remaining notes are on the crystal's structure and ground state.", "In our tests on compounds of Rh, Ir, Pd, Pt or Au with oxygen or a halogen, the gap in r²SCAN+rVV10 was typically 30 to 50% narrower than HSE06's, which may itself be too wide.", "With spin–orbit coupling a gap in r²SCAN+rVV10 is usually too narrow, so it needn't be nearer the real one than the gap without."], "caution": "Some of these results are doubtful; see the notes after them.", "structure": {"cell": {"a": 6.985, "c": 7.445}, "sites": [["Rb", "2d", "1/3", "2/3", 0.346], ["K", "1a", 0, 0, 0], ["Ir", "1b", 0, 0, 0.5], ["Cl", "6i", 0.1595, 0.8405, 0.6843]], "relaxed_in": "r²SCAN+rVV10", "starting_structure": "a calculated one, made by putting other elements into a structure from the Materials Project or the Crystallography Open Database and relaxing it with the learned potential PET-OMat"}, "values": {"refractive_index_at_long_wavelengths": 1.68, "electronic_permittivity": 2.83, "refractive_index_at_589_nm": 1.71, "refractive_index_at_589_nm_by_polarisation": {"across c": 1.71, "along c": 1.72}, "birefringence_at_long_wavelengths": 0.006, "birefringence_at_589_nm": 0.006, "abbe_number": 34, "onset_of_direct_absorption_at_1_per_μm_eV": 3.93, "onset_above_band_gap_eV": 0.31, "onset_of_direct_absorption_at_10_per_μm_eV": 5.59, "direct_absorption_at_589_nm_per_μm": 0, "efficiency_of_an_ideal_solar_cell_0.5_μm_thick_by_direct_absorption_percent": 0.2}, "ground_state": {"method": "r²SCAN+rVV10", "program": "dft", "energy_above_hull_meV_per_atom": 27, "magnetic_order": "none"}, "notes_on_the_results": {"notes": ["Every transition is moved up by 1.21 eV, which makes the least direct gap 3.61 eV, as in HSE06. That is also its band gap.", "The transition across r²SCAN+rVV10's least direct gap, at L, is forbidden or nearly so: its Kane energy 2|p|²/m is under 0.01 eV. The first transition at that point whose mean Kane energy is 1 eV or more lies 2.34 eV higher.", "Direct absorption that is under 1 per μm, but can still matter in a thick piece, begins at the least direct gap of 3.61 eV.", "Up to 11 eV, the mean ε₂, smoothed by 0.1 eV, has peaks of 4.4 at 6.1 eV and 4.3 at 7.7 eV.", "Spin–orbit coupling, which is left out, narrows the least direct gap by 0.20 eV, and may move the onsets by as much."]}, "run_times": {"this_property": ["HSE06 single point with band energies (10 atoms, 36 k-points, bands at 3 k-points): 20 s on 16 vCPUs (AMD EPYC).", "r²SCAN+rVV10 single point with independent-particle optics (10 atoms, 4×4×4 k-mesh, 103 bands, k·p interpolation between the k-points): 22 s on 4 vCPUs (AMD EPYC).", "r²SCAN+rVV10 single point with independent-particle optics (10 atoms, 4×4×4 k-mesh, 1 k-point for the optics, 25 empty bands): 13 s on 4 vCPUs (AMD EPYC).", "Together these used 7.7 vCPU-minutes."]}}